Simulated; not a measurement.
{"formula": "BiO(IO3)", "space_group": "Pca2_1", "property": "formation and cohesive energy", "units": {"formation energy": "eV per atom", "cohesive energy": "eV per atom"}, "notes": ["The measured volume is a single paper's, mostly at room temperature, and other papers' can differ from it by 1 or 2%.", "These energies are for 0 K, without zero-point motion, and without spin–orbit coupling unless their method names it.", "The starting structure is a measured one from the Crystallography Open Database, with 24 atoms in the primitive cell.", "A method without structure_from relaxed the crystal itself. Its time sums all of its runs on this crystal, with any search of magnetic orders. A method with structure_from starts from that ground state, whose runs its time leaves out, and so does one with relaxed_again_from, which then relaxes the crystal by its own method. Runs on elements and free atoms, which many crystals share, are mostly left out too. Machines differ, so like runs' times can differ severalfold. K-points are counted before symmetry."], "calculated": {"the local density approximation": [{"method": "LDA", "program": "our DFT code", "notes": ["Its PAW files were made for PBE, and in tests two programs' LDA formation energies typically differed by 0.01 eV per atom, and by 0.02 in oxides."], "values": {"formation energy": -1.059}, "volume_above_measured_percent": -6.2, "vCPU_hours": 0.26, "longest_run": "Our DFT code, LDA relaxation (24 atoms, 36 k-points, 9 steps): 42 s on 4 vCPUs (AMD EPYC)"}], "GGAs": [{"method": "BLYP", "program": "our DFT code", "values": {"formation energy": -0.667}, "volume_above_measured_percent": 12.8, "vCPU_hours": 0.29, "longest_run": "Our DFT code, BLYP relaxation (24 atoms, 24 k-points, 13 steps): 59 s on 4 vCPUs (AMD EPYC)"}, {"method": "PBE", "program": "VASP 6.6.1", "values": {"formation energy": -0.741}, "volume_above_measured_percent": 4.4}, {"method": "PBE", "program": "our DFT code", "values": {"formation energy": -0.728}, "volume_above_measured_percent": 4.5, "vCPU_hours": 0.22, "longest_run": "Our DFT code, PBE relaxation (24 atoms, 24 k-points, 12 steps): 50 s on 4 vCPUs (AMD EPYC)"}, {"method": "PBEsol", "program": "our DFT code", "values": {"formation energy": -0.83}, "volume_above_measured_percent": -2.3, "vCPU_hours": 0.31, "longest_run": "Our DFT code, PBEsol relaxation (24 atoms, 24 k-points, 11 steps): 48 s on 4 vCPUs (AMD EPYC)"}, {"method": "PBEsol", "program": "VASP 6.6.1", "values": {"formation energy": -0.843}, "volume_above_measured_percent": -2.3}, {"method": "revPBE", "program": "our DFT code", "values": {"formation energy": -0.57}, "volume_above_measured_percent": 12.1, "vCPU_hours": 0.28, "longest_run": "Our DFT code, revPBE relaxation (24 atoms, 24 k-points, 13 steps): 61 s on 4 vCPUs (AMD EPYC)"}, {"method": "RPBE", "program": "our DFT code", "values": {"formation energy": -0.564}, "volume_above_measured_percent": 16.9, "vCPU_hours": 0.24, "longest_run": "Our DFT code, RPBE relaxation (24 atoms, 24 k-points, 13 steps): 65 s on 4 vCPUs (AMD EPYC)"}], "GGAs with dispersion forces": [{"method": "BEEF-vdW", "program": "VASP 6.6.1", "values": {"formation energy": -0.757}, "volume_above_measured_percent": 7.0}, {"method": "optB86b-vdW", "program": "VASP 6.6.1", "values": {"formation energy": -0.892}, "volume_above_measured_percent": -0.6}, {"method": "optB88-vdW", "program": "VASP 6.6.1", "values": {"formation energy": -0.918}, "volume_above_measured_percent": 0.9}, {"method": "PBE+D3", "program": "our DFT code", "values": {"formation energy": -0.818}, "volume_above_measured_percent": 0.1, "vCPU_hours": 0.34, "longest_run": "Our DFT code, PBE+D3 relaxation (24 atoms, 24 k-points, 9 steps): 38 s on 4 vCPUs (AMD EPYC)"}, {"method": "rev-vdW-DF2", "program": "VASP 6.6.1", "values": {"formation energy": -0.877}, "volume_above_measured_percent": -0.2}, {"method": "revPBE+D3", "program": "our DFT code", "values": {"formation energy": -0.752}, "volume_above_measured_percent": 0.0, "vCPU_hours": 0.32, "longest_run": "Our DFT code, revPBE+D3 relaxation (24 atoms, 24 k-points, 12 steps): 54 s on 4 vCPUs (AMD EPYC)"}, {"method": "rVV10", "program": "VASP 6.6.1", "values": {"formation energy": -0.915}, "volume_above_measured_percent": 2.9}, {"method": "vdW-DF-cx", "program": "VASP 6.6.1", "values": {"formation energy": -0.852}, "volume_above_measured_percent": -2.0}, {"method": "vdW-DF2", "program": "VASP 6.6.1", "values": {"formation energy": -0.882}, "volume_above_measured_percent": 9.8}, {"method": "vdW-DF3-opt2", "program": "VASP 6.6.1", "values": {"formation energy": -0.913}, "volume_above_measured_percent": -0.9}], "meta-GGAs": [{"method": "LAK", "program": "VASP 6.6.1", "values": {"formation energy": -0.859}, "volume_above_measured_percent": 5.6}, {"method": "MS2", "program": "VASP 6.6.1", "values": {"formation energy": -0.793}, "volume_above_measured_percent": -0.8}, {"method": "revTPSS", "program": "VASP 6.6.1", "notes": ["In our tests this functional took one or more elements, which it isn't run on, to energies that seem too low by over 0.1 eV per atom. A compound could do the same."], "values": {"formation energy": -0.765}, "volume_above_measured_percent": -0.2}, {"method": "r²SCAN", "program": "our DFT code", "values": {"formation energy": -0.788, "cohesive energy": 3.27}, "volume_above_measured_percent": 0.8, "vCPU_hours": 0.4, "longest_run": "Our DFT code, r²SCAN single point (24 atoms, 24 k-points, spin-polarised): 30 s on 4 vCPUs (AMD EPYC)"}, {"method": "r²SCAN", "program": "VASP 6.6.1", "values": {"formation energy": -0.814, "cohesive energy": 3.27}, "volume_above_measured_percent": 0.5}, {"method": "r²SCAN+D3", "program": "our DFT code", "values": {"formation energy": -0.833}, "volume_above_measured_percent": -1.1, "vCPU_hours": 0.52, "longest_run": "Our DFT code, r²SCAN+D3 single point (24 atoms, 24 k-points, spin-polarised): 30 s on 4 vCPUs (AMD EPYC)"}, {"method": "r²SCAN+D4", "program": "our DFT code", "values": {"formation energy": -0.842}, "volume_above_measured_percent": -0.9, "vCPU_hours": 0.46, "longest_run": "Our DFT code, r²SCAN+D4 single point (24 atoms, 24 k-points, spin-polarised): 29 s on 4 vCPUs (AMD EPYC)"}, {"method": "r²SCAN+rVV10", "program": "our DFT code", "values": {"formation energy": -0.862, "cohesive energy": 3.43}, "volume_above_measured_percent": -1.7, "vCPU_hours": 0.45, "longest_run": "Our DFT code, r²SCAN+rVV10 single point (24 atoms, 24 k-points, spin-polarised): 30 s on 4 vCPUs (AMD EPYC)"}, {"method": "SCAN", "program": "VASP 6.6.1", "values": {"formation energy": -0.774}, "volume_above_measured_percent": -0.5}, {"method": "r²SCAN+rVV10, corrected for spin–orbit coupling", "program": "our DFT code", "structure_from": "r²SCAN+rVV10", "spin_orbit_shift_from": {"formation energy": "r²SCAN+rVV10+SOC in our DFT code"}, "values": {"formation energy": -0.768}, "vCPU_hours": 0.34, "longest_run": "Our DFT code, r²SCAN+rVV10+SOC single point with band energies (24 atoms, 18 k-points, bands at 15 k-points): 42 s on 16 vCPUs (Intel Xeon)"}, {"method": "r²SCAN, corrected for spin–orbit coupling", "program": "our DFT code", "structure_from": "r²SCAN", "spin_orbit_shift_from": {"formation energy": "r²SCAN+SOC in our DFT code"}, "values": {"formation energy": -0.694}, "vCPU_hours": 0.23, "longest_run": "Our DFT code, r²SCAN+SOC single point with band energies (24 atoms, 18 k-points, with a search for the band edges over many further k-points): 27 s on 16 vCPUs (AMD EPYC)"}], "hybrid functionals": [{"method": "B3LYP", "program": "our DFT code", "values": {"formation energy": -0.638}, "volume_above_measured_percent": 8.9, "vCPU_hours": 1.2, "longest_run": "Our DFT code, B3LYP relaxation (24 atoms, 18 k-points, 9 steps): 2.0 min on 16 vCPUs (Intel Xeon)"}, {"method": "HSE06", "program": "our DFT code", "values": {"formation energy": -0.629}, "volume_above_measured_percent": 1.9, "vCPU_hours": 1.5, "longest_run": "Our DFT code, HSE06 relaxation (24 atoms, 18 k-points, 10 steps): 2.6 min on 16 vCPUs (Intel Xeon)"}, {"method": "HSE06", "program": "VASP 6.6.1", "values": {"formation energy": -0.653}, "volume_above_measured_percent": 1.1}, {"method": "HSE06+D3", "program": "our DFT code", "values": {"formation energy": -0.713}, "volume_above_measured_percent": -3.2, "vCPU_hours": 1.3, "longest_run": "Our DFT code, HSE06+D3 relaxation (24 atoms, 18 k-points, 9 steps): 2.5 min on 16 vCPUs (Intel Xeon)"}, {"method": "HSEsol", "program": "our DFT code", "values": {"formation energy": -0.716}, "volume_above_measured_percent": -3.2, "vCPU_hours": 3.5, "longest_run": "Our DFT code, HSEsol relaxation (24 atoms, 18 k-points, 8 steps): 9.3 min on 16 vCPUs (Intel Xeon)"}, {"method": "PBE0", "program": "our DFT code", "values": {"formation energy": -0.641}, "volume_above_measured_percent": 1.7, "vCPU_hours": 1.1, "longest_run": "Our DFT code, PBE0 relaxation (24 atoms, 18 k-points, 10 steps): 1.8 min on 16 vCPUs (AMD EPYC)"}, {"method": "r²SCAN0", "program": "our DFT code", "values": {"formation energy": -0.673}, "volume_above_measured_percent": -0.1, "vCPU_hours": 1.2, "longest_run": "Our DFT code, r²SCAN0 relaxation (24 atoms, 18 k-points, 11 steps): 1.7 min on 16 vCPUs (AMD EPYC)"}, {"method": "r²SCANh", "program": "our DFT code", "values": {"formation energy": -0.74}, "volume_above_measured_percent": 0.3, "vCPU_hours": 1.1, "longest_run": "Our DFT code, r²SCANh relaxation (24 atoms, 18 k-points, 9 steps): 73 s on 16 vCPUs (AMD EPYC)"}, {"method": "HSE06, corrected for spin–orbit coupling", "program": "our DFT code", "structure_from": "HSE06", "spin_orbit_shift_from": {"formation energy": "r²SCAN+SOC in our DFT code"}, "values": {"formation energy": -0.536}, "vCPU_hours": 1.5, "longest_run": "Our DFT code, HSE06+SOC single point with band energies (24 atoms, 12 k-points, bands at 5 k-points): 2.2 min on 32 vCPUs (Intel Xeon)"}]}, "without_a_value": [{"methods": ["AM05 in VASP"], "why": "It ran, and gave no value of this that we count. Its report says: Elemental O couldn't be calculated in AM05, so there is no formation energy."}, {"methods": ["r²SCAN in ABINIT"]}, {"methods": ["r²SCAN-L in VASP"], "why": "Our set-up doesn't run it."}, {"methods": ["OFR2 in VASP"], "why": "Our set-up doesn't run it."}]}